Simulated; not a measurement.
{"series": "Loss of Br from MH2Br as a radical, in the gas", "what_changes": "the central atom, M", "about": "These values are gathered from the members' own records, and the series may have further members that aren't given here. A pair of members is compared in the methods that have both. The methods disagree on it if two put it in opposite orders, each by more than any stated margin, and it's otherwise too close to tell if one is within that margin. Signs are counted likewise. A percentage is null where the mean size is within the margin. Agreement between methods doesn't show that they're right.", "quantities": [{"quantity": "the reaction's enthalpy at 298 K, in kJ/mol", "methods_and_checks": ["Single points, in Gaussian bases, on PBE0-D3(BJ) structures, with shared vibrational and spin–orbit terms. CCSD(T) is in a triple-zeta basis, with MP2's correction to quadruple zeta. A member may never have been made. The check that follows covers only the members that are marked as within it. On 36 measured main-group bond enthalpies (nearly all to H, halogens or alkyls, and none of them to Ga or In), ωB97M-V is off by a mean of 10 kJ/mol (3.1%), and passes the marks that were set beforehand."], "members": [{"member": "BH2Br", "ωB97M-V": 442.8, "PBE0-D3(BJ)": 442.6, "r²SCAN-D4": 437.9, "ωB97M(2)": 446.6, "CCSD(T)": 443.0}, {"member": "AlH2Br", "ωB97M-V": 431.9, "PBE0-D3(BJ)": 422.2, "r²SCAN-D4": 426.7, "ωB97M(2)": 435.2, "CCSD(T)": 432.3}, {"member": "GaH2Br", "ωB97M-V": 377.5, "PBE0-D3(BJ)": 383.6, "r²SCAN-D4": 385.9, "ωB97M(2)": 389.2, "CCSD(T)": 389.2}, {"member": "InH2Br", "ωB97M-V": 353.2, "PBE0-D3(BJ)": 356.3, "r²SCAN-D4": 357.6, "ωB97M(2)": 361.6, "CCSD(T)": 358.6}, {"member": "NH2Br", "ωB97M-V": 207.6, "PBE0-D3(BJ)": 211.2, "r²SCAN-D4": 203.3, "ωB97M(2)": 214.9, "CCSD(T)": 208.7}, {"member": "PH2Br", "note": "It's within the check.", "ωB97M-V": 265.7, "PBE0-D3(BJ)": 269.1, "r²SCAN-D4": 264.1, "ωB97M(2)": 269.9, "CCSD(T)": 262.1}, {"member": "AsH2Br", "note": "It's within the check.", "ωB97M-V": 245.5, "PBE0-D3(BJ)": 258.3, "r²SCAN-D4": 255.5, "ωB97M(2)": 256.0, "CCSD(T)": 249.1}, {"member": "SbH2Br", "note": "It's within the check.", "ωB97M-V": 254.8, "PBE0-D3(BJ)": 266.9, "r²SCAN-D4": 265.2, "ωB97M(2)": 265.1, "CCSD(T)": 259.2}, {"member": "BiH2Br", "ωB97M-V": 239.0, "PBE0-D3(BJ)": 252.9, "r²SCAN-D4": 252.3, "ωB97M(2)": 248.7, "CCSD(T)": 244.6}], "agreement": {"margin": 4.0, "all methods": {"on_each_member's_sign": {"agree": 9, "disagree": 0}, "on_each_pair's_order": {"agree": 34, "disagree": 0, "too_close_to_tell": 2}}, "PBE0-D3(BJ) against ωB97M-V": {"on_each_member's_sign": {"agree": 9, "disagree": 0}, "on_each_pair's_order": {"agree": 35, "disagree": 0, "too_close_to_tell": 1}, "mean_difference": 5.01, "mean_absolute_difference_as_percent_of_the_mean_size": 2.3, "mean_absolute_difference_in_changes_between_members_as_percent_of_their_mean_size": 8.2}, "r²SCAN-D4 against ωB97M-V": {"on_each_member's_sign": {"agree": 9, "disagree": 0}, "on_each_pair's_order": {"agree": 34, "disagree": 0, "too_close_to_tell": 2}, "mean_difference": 3.39, "mean_absolute_difference_as_percent_of_the_mean_size": 2.2, "mean_absolute_difference_in_changes_between_members_as_percent_of_their_mean_size": 8.4}, "ωB97M(2) against ωB97M-V": {"on_each_member's_sign": {"agree": 9, "disagree": 0}, "on_each_pair's_order": {"agree": 36, "disagree": 0}, "mean_difference": 7.69, "mean_absolute_difference_as_percent_of_the_mean_size": 2.5, "mean_absolute_difference_in_changes_between_members_as_percent_of_their_mean_size": 3.6}, "CCSD(T) against ωB97M-V": {"on_each_member's_sign": {"agree": 9, "disagree": 0}, "on_each_pair's_order": {"agree": 35, "disagree": 0, "too_close_to_tell": 1}, "mean_difference": 3.2, "mean_absolute_difference_as_percent_of_the_mean_size": 1.3, "mean_absolute_difference_in_changes_between_members_as_percent_of_their_mean_size": 4.8}}}, {"quantity": "the length of the bond that breaks, in Å", "methods_and_checks": ["Relaxed in PBE0-D3(BJ), in the DFT code. On 33 measured gas-phase bond lengths, PBE0-D3(BJ) is off by a mean of 0.009 Å (0.5%), and passes the marks that were set beforehand."], "members": [{"member": "BH2Br", "PBE0-D3(BJ)": 1.889}, {"member": "AlH2Br", "PBE0-D3(BJ)": 2.252}, {"member": "GaH2Br", "PBE0-D3(BJ)": 2.284}, {"member": "InH2Br", "PBE0-D3(BJ)": 2.481}, {"member": "NH2Br", "PBE0-D3(BJ)": 1.885}, {"member": "PH2Br", "PBE0-D3(BJ)": 2.231}, {"member": "AsH2Br", "PBE0-D3(BJ)": 2.345}, {"member": "SbH2Br", "PBE0-D3(BJ)": 2.512}, {"member": "BiH2Br", "PBE0-D3(BJ)": 2.599}]}]}